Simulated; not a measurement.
{"formula": "LaMnCoGe2", "space_group": "I-4m2", "property": "altermagnetism and spin splitting", "method": {"name": "r²SCAN", "program": "dft", "known_error": "Its classing of a given order agreed with a second analysis for all 137 antiferromagnets in our tests, so it is as sure as the calculated order and structure."}, "notes": ["These values belong to the calculated collinear order, which may well not be the real one, and another order would have others.", "In the calculated order, spins are opposed in all of the Co–Mn pairs at 2.95 Å and in none of the Co–Co pairs at 4.17 Å. The real crystal's pattern can be another.", "The remaining notes are on the crystal's structure and ground state.", "r²SCAN puts the magnetic metals Cr, Fe and Co too low in energy beside many of their compounds, so one that has been made can seem unstable, most of all where that element is among its competing phases.", "r²SCAN can give a metal moments that are too large, or that the real one lacks, and can choose the wrong order."], "structure": {"cell": {"a": 4.168, "c": 10.612}, "sites": [["La", "2a", 0, 0, 0], ["Mn", "2c", 0, 0.5, 0.25], ["Co", "2d", 0, 0.5, 0.75], ["Ge", "4e", 0, 0, 0.3745]], "relaxed_in": "r²SCAN", "starting_structure": "a calculated one from the Open Quantum Materials Database"}, "values": {"is_altermagnet": false, "largest_spin_moment_within_a_sphere_μB": 3.54}, "ground_state": {"method": "r²SCAN", "program": "dft", "energy_above_hull_meV_per_atom": 15, "magnetic_order": "antiferromagnetic"}, "notes_on_the_results": {"notes": ["It isn't an altermagnet, since a translation takes one spin's atoms to the other's, which makes the two spins' bands the same at every k-point. None of the orders that were searched is one."]}}